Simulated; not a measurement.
{"formula": "NiCo2O6", "space_group": "Cmce", "property": "lattice thermal conductivity", "of": {"temperature_K": 300}, "method": {"name": "harmonic phonons by finite displacements in r²SCAN+U+rVV10", "program": "Our DFT code for the forces and phonopy 4.13 for the interpolation, with our own scripts for the force constants and sums", "known_error": "In our tests of r²SCAN, 11 of 136 crystals with a measured structure had an imaginary mode, and in 7 crystals whose lowest mode was at 20i to 73i cm⁻¹, VASP's lay within 9 cm⁻¹ of it."}, "notes": ["The remaining notes are on the crystal's structure and ground state.", "In our tests on oxides, the gap in r²SCAN with a U missed measured ones by 0.5 eV on average, and was about as often too wide as too narrow.", "r²SCAN+U+rVV10 can choose the wrong magnetic order, or give one to a crystal that really has none."], "values": {"conductivity_W_per_m_K": null}, "structure": {"cell": {"a": 8.4, "b": 4.828, "c": 8.818}, "sites": [["Ni", "4a", 0, 0, 0], ["Co", "8d", 0.3334, 0, 0], ["O", "8f", 0, 0.1674, 0.3944], ["O", "16g", 0.166, 0.1657, 0.1057]], "relaxed_in": "r²SCAN+U+rVV10 (U = 2.4 eV on Ni and 2.3 eV on Co)", "starting_structure": "a calculated one from the Materials Project"}, "ground_state": {"method": "r²SCAN+U+rVV10", "program": "our DFT code", "energy_above_hull_meV_per_atom": 188, "magnetic_order": "antiferromagnetic"}, "notes_on_the_results": {"notes": ["No conductivity was calculated, since the Boltzmann equation needs every phonon to be real.", "There are imaginary modes at 2 of the 6 wavevectors that were calculated. The lowest calculated mode is 28i cm⁻¹ at Γ. It has 43% of its kinetic energy on Co, 36% on O and 21% on Ni, and moves the atoms mostly along b. So the crystal would distort at 0 K, unless zero-point motion prevents it. Heat can make such a structure stable, which harmonic phonons can't show."]}, "run_times": {"this_property": ["Our DFT code, r²SCAN+U+rVV10 single point, 73 runs (spin-polarised): from 23 s (18 atoms, 128 k-points) to 97 s (36 atoms, 64 k-points) on 16 vCPUs (AMD EPYC), summing to 78 min.", "Our DFT code, PBEsol+U single point, 4 runs (18 atoms, spin-polarised): from 11 s to 15 s (both of those: 48 k-points) on 4 vCPUs (AMD EPYC), summing to 49 s.", "Our DFT code, PBEsol+U search for the lowest filling of the orbitals, 2 runs (18 atoms, 18 k-points, spin-polarised, light settings): 20 to 60 s each on 4 vCPUs (AMD EPYC).", "Our DFT code, PBEsol+U relaxation, 3 runs (18 atoms, spin-polarised): from 17 s (108 k-points, 2 steps) to 31 s (108 k-points, 9 steps) on 16 vCPUs (AMD EPYC), summing to 73 s.", "Our DFT code, PBEsol+U single point with band energies, 2 runs (18 atoms, 240 k-points, spin-polarised): 18 s (bands at 21 k-points) and 26 s (bands at 77 k-points) on 16 vCPUs (AMD EPYC).", "Our DFT code, PBEsol+U DFPT permittivity and Born charges with their ground state (18 atoms, 120 k-points, further k-points of its own for the field's response, spin-polarised): 1.8 min on 16 vCPUs (AMD EPYC).", "phonopy, phonon spectrum and thermal properties from given force constants (18 atoms): 7 s on 4 vCPUs (AMD EPYC).", "phonopy, phonon density of states from given force constants (18 atoms): 4 s on 4 vCPUs (AMD EPYC).", "Together these used 22 vCPU-hours."]}}